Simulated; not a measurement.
{"property": "adsorption energy", "adsorbate": "EtSH", "adsorbate_name": "ethanethiol", "adsorbate_formula": "C2H6S", "surface": "Ru(0001), with a quarter layer of O in hcp hollows (2×2)", "series": ["Adsorption of H2S and the thiols, RSH, on Ru(0001), with a quarter layer of O in hcp hollows (2×2), changing the group R", "Adsorption of ethyl compounds, EtX, on Ru(0001), with a quarter layer of O in hcp hollows (2×2), changing the head group X", "Adsorption of EtSH on metals with adsorbed O, changing the metal, with its usual cover of O", "Adsorption of EtSH on the metals, nitrides and oxides that meet in selective deposition, changing the surface", "Adsorption of EtSH on Ru(0001), changing how the surface is ended"], "definition": "The energy of the slab with one adsorbate, less those of the relaxed clean slab and the free adsorbate, so that a negative one means binding. It has no zero-point, thermal or spin–orbit term.", "method": "Plane-wave PAW DFT in our DFT code, with a dipole correction and Gaussian smearing of 0.2 eV, extrapolated to none. r²SCAN+rVV10 relaxed the slabs at a cutoff of 570 eV with a shifted 2×2 mesh, and their energies are single points with a shifted 3×3 mesh. rev-vdW-DF2 and vdW-DF2 each relaxed the lowest structure and its references again, with no search of its own (so a looser form may be lower in it) and with the slab scaled to its own lattice, at 510 eV (570 for vdW-DF2). VASP 6.6.1 repeated the main single points at 600 eV, from two starts of the spins and with a free moment. In at least one of VASP's single points the second start didn't finish, so the first was taken. The free adsorbate is in a box, at Γ with 0.01 eV of smearing, relaxed from a conformer that the learned potential OrbMol chose. Our DFT code's cutoffs are the middle of a smooth edge, and its single points have its search for lower electronic states. The slab's runs have no spin.", "slab": "The slab was cut from the bulk crystal, with 4 atomic layers. The lowest 2 are held at the bulk's places. Its cell has 64 Ru and 4 O, and one adsorbate on one side, which is 0.99 per nm².", "search": "The learned potential PET-MAD with D3 and another learned potential proposed poses from 240 starts and 48 further moves. DFT took a few steps in 10 trials, and went on to relax 4. The search was for the whole molecule, and didn't look for its reactions, whose products may lie much lower. Starts were put in contact, so a barrier may lie between the gas and a structure here.", "known_errors": "This sort of face wasn't checked against measurements. On others r²SCAN+rVV10 mostly bound small adsorbates too strongly, with mean errors of 23% for atoms, radicals and CO on bare metals, 31% for other molecules there and 41% on bare conducting compounds. Against the RPA on its own structures, on Cu, Ru, Mo and TiN, r²SCAN+rVV10 bound molecules more strongly by 0.42 eV on average (44%, in 38 cases), and atoms and radicals by 0.45 eV (12%, in 17). rev-vdW-DF2 did so by 21% and 13%. In 70 random cases, two searches that were at least as thorough as this one differed by over 0.05 eV in five (by up to 1.2 eV, or about 50%), and in a sixth only one of them found a minimum with the molecule whole. So a lower structure is missed in a few per cent or more. In 25 cases, 1.3 to 2 times the area moved the energy by 0.02 eV on average (1%), and 0.19 at most. On ten metallic faces two more held layers moved CO's and O's energies by 0.06 eV on average (2%), and by 0.13 at most.", "adsorption_energy_eV": {"r²SCAN+rVV10": -1.71, "rev-vdW-DF2": -1.54, "vdW-DF2": -1.12, "r²SCAN+rVV10 in VASP": -1.71}, "agreement": "The 3 functionals agree on the sign. They span 0.59 eV, or 35% of r²SCAN+rVV10's value.", "log10_of_the_desorption_rate_per_s": {"about": "Only an estimate, which takes the binding energy for the barrier. Its prefactor of 1e16 per second is assumed, and could be off by two or three powers of ten. Each 0.1 eV of error in the energy is about another, and r²SCAN+rVV10 mostly binds too strongly, so the true rate is probably higher, and may lie outside the range. A reaction may come first.", "150 °C": {"r²SCAN+rVV10": -4, "range_over_the_functionals": [-4, 3]}, "300 °C": {"r²SCAN+rVV10": 1, "range_over_the_functionals": [1, 6]}}, "in_r²SCAN+rVV10": {"geometry": {"about": "A bond here is a distance within 0.4 Å of the sum of two covalent radii, or 0.3 Å with H.", "binding": "Its S is bonded to 1 Ru of the surface. It donates 1 hydrogen bond.", "bonds_to_the_surface": {"adsorbate S (which had bonds to 1 C and 1 H) to surface Ru": {"ang": [2.39], "bond_index_ICOBI": [0.44]}}, "hydrogen_bonds_ang": [{"adsorbate S–H···O": 2.2}], "height_of_its_lowest_S_over_the_outermost_O_ang": 1.21, "its_most_changed_bonds_free_and_adsorbed_ang": {"S–C": [[1.822, 1.841]]}, "angles_free_and_adsorbed_deg": {"at its bonded S": [[96.6], [96.2]]}, "largest_move_in_the_slab_but_for_H_ang": {"Ru": 0.07}, "shortest_distance_to_its_periodic_images_ang": 6.91}, "parts_of_the_energy_eV": {"straining_the_slab": 0.06, "straining_the_adsorbate": 0.05, "joining_the_two_in_those_shapes": -1.82}, "rVV10's_term_within_the_whole_eV": -0.43, "bader_charges_e": {"net_on_the_adsorbate's_atoms": 0.15, "at_its_closest_bonds_before_and_after": {"adsorbate S (which had bonds to 1 C and 1 H)": [0.0, 0.0], "surface Ru": [-0.01, 0.05]}}, "dipole_of_the_free_adsorbate_debye": 1.72, "work_function_clean_and_covered_eV": [5.29, 4.34], "d_band_centre_of_the_clean_site_from_the_fermi_level_eV": {"Ru": -1.64}, "structure": {"about": "In Å, from the slab's nearest atom, with z along the outward normal.", "cell_ang": [[10.788, 0.0, 0.0], [-5.394, 9.343, 0.0], [0.0, 0.0, 28.0]], "adsorbate": ["C 0.76 -5.12 2.55", "C 1.00 -3.65 2.30", "S -0.32 -2.97 1.20", "H 1.56 -5.51 3.19", "H -0.19 -5.30 3.04", "H 0.78 -5.70 1.62", "H 0.91 -3.06 3.21", "H 1.97 -3.46 1.83", "H -0.05 -1.67 1.43"], "nearest_atoms_of_the_slab": ["O 0.00 0.00 0.00", "O 2.71 -4.68 -0.02", "Ru 0.00 -3.11 -1.17", "Ru 1.27 -5.51 -1.15", "Ru -1.44 -0.81 -1.16", "Ru 1.43 -0.82 -1.15", "Ru 2.70 -3.03 -1.15", "O -2.71 -4.69 -0.02", "Ru -2.72 -3.03 -1.15", "Ru -1.28 -5.51 -1.15", "Ru -0.01 -7.70 -1.15"]}}, "as_the_other_functionals_relaxed_it": {"rev-vdW-DF2": {"lattice_longer_by_percent": 0.5, "bond_from_its_S_to_Ru_ang": 2.41}, "vdW-DF2": {"lattice_longer_by_percent": 3.6, "binding": "Its S is bonded to 1 Ru of the surface.", "bond_from_its_S_to_Ru_ang": 2.55}}, "orbital_levels_from_the_vacuum_eV": {"about": "An empty level within 1.2 eV of the vacuum is left out.", "r²SCAN+rVV10": {"free_adsorbate": {"highest_filled": -5.78}}}, "runs_below": "They are those on the slab with its adsorbate, and any that ran out of memory. The references' had like inputs, and are left out with their warnings. The first steps were stopped after six on purpose, which our DFT code can call a failure.", "run_times": ["relaxations with a learned potential, and not DFT (77 atoms): 28 s on one shared H100.", "search for poses with the learned potential PET-MAD-S 1.6.0 and D3 (77 atoms): 683 s on 16 vCPUs (AMD EPYC).", "r²SCAN+rVV10 first steps from several poses in our DFT code, 3 runs (77 atoms): 541 to 1,326 s each on 8 vCPUs (AMD EPYC, Intel Xeon).", "r²SCAN+rVV10 relaxation in our DFT code, 3 runs (77 atoms): 79 to 494 s each on 8 vCPUs (AMD EPYC, Intel Xeon).", "r²SCAN+rVV10 single point in our DFT code, 2 runs (77 atoms): 302 to 479 s each on 8 vCPUs (AMD EPYC).", "rev-vdW-DF2 relaxation in our DFT code (77 atoms): 156 s on 8 vCPUs (AMD EPYC).", "rev-vdW-DF2 single point in our DFT code (77 atoms): 85 s on 8 vCPUs (AMD EPYC).", "vdW-DF2 relaxation in our DFT code (77 atoms): 576 s on 8 vCPUs (Intel Xeon).", "vdW-DF2 single point in our DFT code (77 atoms): 126 s on 8 vCPUs (AMD EPYC)."]}